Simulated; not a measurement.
{"formula": "LaSb", "space_group": "Fm-3m", "property": "relaxed structure and ground state", "method": {"name": "LDA", "program": "dft", "in_general": "The crystal is relaxed with density functional theory in a plane-wave PAW code, using LDA, the local density approximation, with spin. DFT starts from a learned potential's guess (PET-MAD or PET-OMat) where that lies near the starting structure, and from the starting structure too where the guess goes far. A few collinear magnetic orders are tried wherever a moment survives, and the relaxation keeps the starting symmetry unless such an order lowers it. All this is at 0 K, for perfectly ordered crystals, without zero-point energy, spin–orbit coupling, a Hubbard U or long-range dispersion forces.", "caveats": ["Its PAW files were made for PBE, and in tests two programs' LDA formation energies typically differed by 0.01 eV per atom, and by 0.02 in oxides."]}, "values": {"volume_Å3_per_atom": 32.78, "density_g_per_cm3": 6.6, "formation_energy_eV_per_atom": -1.258, "band_gap_eV": 0.0, "magnetic_order": "none"}, "structure": {"cell": {"a": 6.401}, "sites": [["La", "4a", 0, 0, 0], ["Sb", "4b", 0.5, 0.5, 0.5]], "relaxed_in": "LDA", "starting_structure": "a measured one from the Crystallography Open Database", "before_relaxation": {"space_group": "Fm-3m", "cell": {"a": 6.49}, "sites": [["La", "4a", 0, 0, 0], ["Sb", "4b", 0.5, 0.5, 0.5]]}}, "measured": ["Measured at an unlisted temperature: a = 6.490 Å (Abdusalyamova et al., Journal of the Less-Common Metals 166, 221, 1990; COD 1537613). The relaxed volume is 4.1% smaller."], "notes_on_the_results": {"notes": ["Relaxed LaSb: space group Fm-3m, 2 atoms in the primitive cell, 32.78 Å³ per atom, 6.60 g/cm³", "Neighbours: La has 6 Sb at 3.20 Å [octahedron]. Sb has 6 La at 3.20 Å [octahedron].", "Formation energy: −1.258 eV per atom, from double hcp La (space group P6_3/mmc) and rhombohedral Sb (space group R-3m).", "Magnetism: no moments. No lower state came from starting with parallel spins.", "Band gap (LDA): none, as the valence and conduction bands overlap, by at least 0.47 eV. The density of states at the Fermi level, averaged over about 0.1 eV, is 0.14 per eV per atom."]}, "run_times": {"this_calculation": ["LDA single point, 4 runs (2 atoms): from 1 s (1,024 k-points, light settings) to 3 s (1,024 k-points, spin-polarised, light settings) on 4 vCPUs (AMD EPYC), summing to 8 s.", "LDA relaxation, 2 runs (2 atoms): 7 s (15×15×15 k-mesh, 4 steps) and 10 s (11×11×11 k-mesh, 5 steps) on 4 vCPUs.", "LDA single point with band energies, 4 runs (2 atoms, 9×9×9 k-mesh): from 2 s (bands at 132 k-points) to 4 s (bands at 377 k-points) on 4 vCPUs (AMD EPYC), summing to 10 s.", "Together these used 2.3 vCPU-minutes."]}}